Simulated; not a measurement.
{"formula": "Sr3Ca2P3", "space_group": "P6_3/mcm", "property": "band gap and magnetic moments under pressure", "method": {"name": "r²SCAN+rVV10, from cells of slightly less and more volume with the shape and atoms relaxed, at 0 K", "program": "dft", "known_error": "In our tests of r²SCAN on nine mostly stiff crystals without moments, the gap's dE/d ln V was on average 1.0 eV from the measured one and its dE/dP 7 meV per GPa, though a soft crystal's error per GPa can be many times that, and those tests say nothing of a magnet's slopes."}, "notes": ["The remaining notes are on the crystal's structure and ground state.", "r²SCAN+rVV10 can choose the wrong magnetic order, or give one to a crystal that really has none."], "caution": "Some of these results are doubtful; see the notes after them.", "values": {"gap_slope_with_pressure_meV_per_GPa": 49.0, "gap_slope_with_log_volume_eV": -2.14, "least_direct_gap_slope_with_log_volume_eV": -0.06, "log_moment_slope_with_log_volume": 0.02, "hydrostatic_bulk_modulus_GPa": 43.6}, "structure": {"cell": {"a": 8.629, "c": 6.759}, "sites": [["Sr", "6g", 0.2573, 0, 0.25], ["Ca", "4d", "1/3", "2/3", 0], ["P", "6g", 0.607, 0, 0.25]], "relaxed_in": "r²SCAN+rVV10", "starting_structure": "a calculated one from the Alexandria database"}, "ground_state": {"method": "r²SCAN+rVV10", "program": "dft", "energy_above_hull_meV_per_atom": 34, "band_gap_eV": 0.09, "magnetic_order": "ferromagnetic", "kind_of_order_is_decided_in_this_method": false}, "notes_on_the_results": {"notes": ["With 1% less and more volume (steps of 0.01 in ln V), and the shape and atoms relaxed, in the same magnetic order, the pressure changes by +0.45 and −0.43 GPa, which is a bulk modulus of 43.6 GPa. Each 1% of volume changes a by 0.23% and c by 0.53%.", "The r²SCAN+rVV10 gap changes by +21 meV when squeezed and by −21 meV when stretched, so dE/d ln V is −2.14 eV and dE/dP is 49.0 meV per GPa.", "The least direct gap changes by 0 meV when squeezed and by −1 meV when stretched, so its dE/d ln V is −0.06 eV and its dE/dP is 1.5 meV per GPa.", "The integral of the spin density's size, which is 0.13 μB per atom, changes by −0.03% when squeezed and by +0.01% when stretched, so d ln m/d ln V is 0.02. The net moment changes by 0.000 and −0.001 μB per formula unit.", "A slope of under 1 eV in the volume is within the method's error, so even its sign is unsure.", "The remaining notes are on the crystal's structure and ground state.", "The magnetic order is undecided, since a rougher run with opposed spins, which are slight within the atomic spheres, ended near or below parallel spins and wasn't followed up.", "In r²SCAN+rVV10, a gap as narrow as this crystal's is often half the real one, or less."]}, "run_times": {"this_property": ["r²SCAN+rVV10 relaxation in a fixed cell, 5 runs (16 atoms, 150 k-points, spin-polarised): from 12 s to 15 s (both of those: 1 step) on 16 vCPUs, summing to 70 s.", "r²SCAN+rVV10 single point with band energies, 3 runs (16 atoms, 150 k-points, spin-polarised): from 12 s to 28 s (both of those: bands at 62 k-points) on 16 vCPUs, summing to 57 s.", "Together these used 34 vCPU-minutes."]}}